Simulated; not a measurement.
{"formula": "Zr3Pd", "space_group": "Cmcm", "property": "plasma frequency and Fermi velocity", "method": {"name": "r²SCAN", "program": "The DFT code and BoltzTraP2 26.3.1", "known_error": "In our tests on 28 metals, its plasma frequencies missed the measured ones by 13% in the median and were mostly too high, most of all in the magnets Fe and FeSn, at 1.7 and 2.6 times the measured."}, "notes": ["BoltzTraP2 interpolated the bands from 4018 irreducible k-points. The sums over the Fermi surface are at 300 K, without spin–orbit coupling. The plasma frequency is Drude's, unscreened. All electrons are taken to have one mean free path λ, which isn't calculated. Correlations that make electrons heavier are left out."], "caution": "The crystal's structure or ground state is in some doubt; see the notes after the results.", "values": {"plasma_frequency_eV": 2.53, "rms_fermi_velocity_1e5_m_per_s": 2.22, "resistivity_times_mean_free_path_1e-16_ohm_m2": 19.1, "lowest_plasma_frequency_eV": 2.13, "highest_plasma_frequency_eV": 2.87, "resistivity_times_mean_free_path_along_best_axis_1e-16_ohm_m2": 15.1, "resistivity_times_mean_free_path_along_worst_axis_1e-16_ohm_m2": 25.2}, "structure": {"cell": {"a": 3.273, "b": 10.89, "c": 9.508}, "sites": [["Zr", "4c", 0, 0.0717, 0.25], ["Zr", "8f", 0, 0.3686, 0.0428], ["Pd", "4c", 0, 0.7775, 0.25]], "relaxed_in": "r²SCAN", "starting_structure": "a calculated one from the Alexandria database"}, "ground_state": {"method": "r²SCAN", "program": "dft", "energy_above_hull_meV_per_atom": 25, "magnetic_order": "none"}, "notes_on_the_results": {"notes": ["The plasma frequency is 2.87 eV along a, 2.54 along c and 2.13 along b, with a root mean square of 2.53. On their own k-mesh, these sums have 1.05 states per eV and atom at the Fermi level.", "The resistivity times λ is 15.1 × 10⁻¹⁶ Ω m² along a, 19.4 along c and 25.2 along b, with a harmonic mean of 19.1.", "The remaining notes are on the crystal's structure and ground state.", "Learned potentials relaxed some other structures of this formula and put them higher, and DFT didn't calculate them, so one may still be lower."]}, "run_times": {"this_property": ["r²SCAN single point with band energies (8 atoms, 288 k-points, bands at 96 k-points): 23 s on 4 vCPUs (AMD EPYC).", "r²SCAN single point with band energies, 10 runs (8 atoms, 288 k-points): from 10 s (bands at 238 k-points) to 37 s (bands at 1,450 k-points) on 16 vCPUs (AMD EPYC), summing to 3.0 min.", "BoltzTraP2, band interpolation and Boltzmann transport, 4 runs (8 atoms, 8 bands): from 2 s (96 irreducible k-points) to 12 s (1,450 irreducible k-points) on 4 vCPUs (AMD EPYC), summing to 21 s.", "BoltzTraP2, band interpolation and Boltzmann transport (8 atoms, 8 bands, 4,018 irreducible k-points): 55 s on 32 vCPUs (AMD EPYC).", "Together these used 81 vCPU-minutes."]}}